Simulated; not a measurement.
{"material": "amorphous Sc₂O₃ on SiGe₃", "family": "amorphous insulators on silicon, germanium and other cubic channels", "design": {"channel": "SiGe3", "host": "Sc", "guest": null, "share": 0.5, "nitrogen": 0}, "what": "one periodic stack of amorphous Sc₂O₃ and SiGe₃(001), with two interfaces", "formula": "Sc50Ge64O91Si24", "method": "A stack is periodic, with two abrupt interfaces on SiGe₃(001), and has no native oxide, interlayer, hydrogen or fixed charge. The insulator has just enough extra anions to take the electrons of the faces' cut bonds. The channel is an unstrained, ordered cell of eight atoms, and not a random alloy. The insulator was melted and quenched between the faces by the learned potential PET-MAD, with every mass set to 25 u, under restraints that keep the channel whole, its back bonds free of anions, the anions apart and the film unpolarised. Then r²SCAN relaxed it for up to about eight steps at one k-point, with the channel's inner planes held, and lined up the two sides by the potentials at their atoms. The insulator's edges are medians over 6 cells of the glass alone, which PET-MAD quenched and r²SCAN relaxed. They are from PBE0 with 1/ε∞ of exact exchange, in one snapshot of PET-MAD's zero-point and 300 K vibrations. The channel's edges are HSE06's at r²SCAN's lattice, with the valence edge raised as spin–orbit coupling raises r²SCAN's. The code is our DFT code, but for the channel's lattice and spin–orbit shift and the glass's ε∞, which are VASP's.", "check_against_measurements": {"summary": "This method failed its check, against internal photoemission from one group on 12 channels and photoemission from seven groups on silicon. Between channels, a change in the insulator's conduction edge over the channel's valence edge was 0.68 eV off (root mean square), where 0.5 was allowed and predicting no change gives 0.70. A change of insulator was 0.69 eV off for electrons, against 0.64, and 0.87 for holes, against 0.92. Without silica, both were about twice as far off as predicting no change. Against internal photoemission, the conduction edges of insulators other than silica lay 0.5 eV too low on silicon, on average, and 0.5 eV too high on germanium. Barriers for holes were 0.7 eV too high on average, and Al₂O₃'s and HfO₂'s on silicon 0.9 to 2.3 eV too high. Nine of the alloy channels weren't compared, SiGe among them. The channel's gap, which the barrier for electrons subtracts, is unchecked, as are the density, the permittivity and the bonds.", "properties": {}}, "caveats": ["The potential feels no long-range field, and it sets where the ions near the interface end up, and so the interface's dipole. Melting eight pairs again in r²SCAN moved their mean barriers by up to 0.7 eV, and the standard errors leave that out.", "A stack has a gap if r²SCAN gives it over 0.3 eV at its one k-point. The others are averaged in, and the mean is unsound if they are the majority.", "By our own rule, a cell is partly crystallised if its cations' strongest Bragg peak is over half a perfect crystal's. Glassy ones have 0.15 to 0.4 of it, and some lie between.", "The hybrid's gaps of these glasses can miss those of real films by about 2 eV either way. Silica's is 9.9 eV against a measured 8.9 (Afanas'ev and Stesmans, 2000)."], "this_stack": {"electron_barrier_ev": 2.27, "hole_barrier_ev": 2.689, "r2scan_gap_at_one_k_point_ev": 0.406}, "mean_of_all_stacks": {"electron_barrier_ev": 2.177, "hole_barrier_ev": 2.783, "percent_with_a_gap": 90.0}, "partly_crystallised": false, "strongest_bragg_peak_of_the_cations": 0.346, "mean_atom_of_the_channel_faces": {"bonds_to_insulator_anions": 1.938, "bonds_to_insulator_cations": 0.0, "bonds_along_the_face": 0.0, "share_with_under_four_bonds": 0.062}, "largest_force_left_ev_angstrom": 0.217, "quench_ps": 14.1, "structure_from_learned_potential": {"lattice_angstrom": [[11.229, 0.0, 0.0], [0.0, 11.229, 0.0], [0.0, 0.0, 31.459]], "sites_fractional": [["Ge", 0.0142, 0.008, 0.4488], ["Ge", 0.2261, 0.2199, 0.4507], ["Ge", 0.9963, 0.4772, 0.4526], ["Ge", 0.2799, 0.763, 0.4409], ["Ge", 0.4872, 0.9668, 0.444], ["Ge", 0.7697, 0.2681, 0.4543], ["Ge", 0.5232, 0.5318, 0.4369], ["Ge", 0.7498, 0.7287, 0.4466], ["Ge", 0.3701, 0.1131, 0.4034], ["Ge", 0.3791, 0.6291, 0.3923], ["Ge", 0.8725, 0.1261, 0.4054], ["Ge", 0.8836, 0.6114, 0.4032], ["Si", 0.1295, 0.3708, 0.4046], ["Si", 0.1319, 0.879, 0.4023], ["Si", 0.6355, 0.3729, 0.4041], ["Si", 0.6396, 0.8731, 0.4014], ["Si", 0.2464, 0.9995, 0.3567], ["Si", 0.2471, 0.4948, 0.3577], ["Si", 0.7533, 0.0026, 0.3586], ["Si", 0.7511, 0.4966, 0.3581], ["Ge", 0.001, 0.251, 0.3593], ["Ge", 0.0031, 0.7502, 0.3598], ["Ge", 0.5007, 0.2499, 0.3609], ["Ge", 0.5106, 0.759, 0.3547], ["Ge", 0.1264, 0.1236, 0.3123], ["Ge", 0.3736, 0.3764, 0.3123], ["Ge", 0.1264, 0.6236, 0.3123], ["Ge", 0.3736, 0.8764, 0.3123], ["Ge", 0.6264, 0.1236, 0.3123], ["Ge", 0.8736, 0.3764, 0.3123], ["Ge", 0.6264, 0.6236, 0.3123], ["Ge", 0.8736, 0.8764, 0.3123], ["Ge", 0.0014, 0.9986, 0.2667], ["Ge", 0.2486, 0.2514, 0.2667], ["Ge", 0.0014, 0.4986, 0.2667], ["Ge", 0.2486, 0.7514, 0.2667], ["Ge", 0.5014, 0.9986, 0.2667], ["Ge", 0.7486, 0.2514, 0.2667], ["Ge", 0.5014, 0.4986, 0.2667], ["Ge", 0.7486, 0.7514, 0.2667], ["Ge", 0.3736, 0.1236, 0.2221], ["Ge", 0.3736, 0.6236, 0.2221], ["Ge", 0.8736, 0.1236, 0.2221], ["Ge", 0.8736, 0.6236, 0.2221], ["Si", 0.1264, 0.3764, 0.2221], ["Si", 0.1264, 0.8764, 0.2221], ["Si", 0.6264, 0.3764, 0.2221], ["Si", 0.6264, 0.8764, 0.2221], ["Si", 0.2486, 0.9986, 0.1785], ["Si", 0.2486, 0.4986, 0.1785], ["Si", 0.7486, 0.9986, 0.1785], ["Si", 0.7486, 0.4986, 0.1785], ["Ge", 0.0014, 0.2514, 0.1785], ["Ge", 0.0014, 0.7514, 0.1785], ["Ge", 0.5014, 0.2514, 0.1785], ["Ge", 0.5014, 0.7514, 0.1785], ["Ge", 0.1264, 0.1236, 0.1339], ["Ge", 0.3736, 0.3764, 0.1339], ["Ge", 0.1264, 0.6236, 0.1339], ["Ge", 0.3736, 0.8764, 0.1339], ["Ge", 0.6264, 0.1236, 0.1339], ["Ge", 0.8736, 0.3764, 0.1339], ["Ge", 0.6264, 0.6236, 0.1339], ["Ge", 0.8736, 0.8764, 0.1339], ["Ge", 0.0004, 0.999, 0.0892], ["Ge", 0.2509, 0.2504, 0.0893], ["Ge", 0.0023, 0.5047, 0.0881], ["Ge", 0.2526, 0.7542, 0.0847], ["Ge", 0.5013, 0.9967, 0.0839], ["Ge", 0.7457, 0.251, 0.0882], ["Ge", 0.5063, 0.5, 0.0871], ["Ge", 0.7513, 0.751, 0.0854], ["Ge", 0.3615, 0.1219, 0.041], ["Ge", 0.3893, 0.6285, 0.0398], ["Ge", 0.8658, 0.117, 0.0457], ["Ge", 0.8776, 0.6196, 0.0392], ["Si", 0.1407, 0.3895, 0.0471], ["Si", 0.1311, 0.8942, 0.0423], ["Si", 0.6396, 0.3828, 0.0415], ["Si", 0.6369, 0.8788, 0.037], ["Si", 0.1962, 0.0538, 0.9933], ["Si", 0.2881, 0.4765, 0.9993], ["Si", 0.786, 0.9792, 0.9921], ["Si", 0.795, 0.4622, 0.9932], ["Ge", 0.9987, 0.2613, 0.0147], ["Ge", 0.9996, 0.7717, 0.0002], ["Ge", 0.49, 0.2646, 0.0047], ["Ge", 0.5683, 0.7038, 0.9987], ["O", 0.106, 0.6172, 0.8726], ["Sc", 0.3805, 0.4077, 0.5245], ["O", 0.6365, 0.4897, 0.8651], ["O", 0.0484, 0.6483, 0.5771], ["Sc", 0.9818, 0.1543, 0.7116], ["O", 0.1865, 0.864, 0.5426], ["Sc", 0.6873, 0.6221, 0.9022], ["Sc", 0.6318, 0.7196, 0.6759], ["Sc", 0.0379, 0.3423, 0.651], ["O", 0.9931, 0.1715, 0.546], ["O", 0.3722, 0.7361, 0.5621], ["O", 0.9599, 0.3409, 0.7124], ["O", 0.8182, 0.7492, 0.4955], ["O", 0.6159, 0.6464, 0.4624], ["Sc", 0.495, 0.8349, 0.8938], ["Sc", 0.387, 0.8583, 0.6808], ["Sc", 0.6699, 0.9825, 0.7119], ["O", 0.3196, 0.8024, 0.8956], ["O", 0.7568, 0.0416, 0.9472], ["Sc", 0.8535, 0.1362, 0.583], ["O", 0.5033, 0.3855, 0.8038], ["O", 0.4053, 0.8401, 0.4688], ["O", 0.2231, 0.0728, 0.8305], ["O", 0.9476, 0.9658, 0.5879], ["Sc", 0.3356, 0.9161, 0.5742], ["O", 0.7409, 0.2012, 0.8812], ["Sc", 0.2522, 0.9714, 0.887], ["Sc", 0.5265, 0.0327, 0.8251], ["Sc", 0.1992, 0.6781, 0.5403], ["O", 0.1997, 0.5838, 0.775], ["O", 0.4446, 0.6551, 0.777], ["Sc", 0.2512, 0.6447, 0.9083], ["Sc", 0.8246, 0.4892, 0.6925], ["O", 0.7928, 0.7963, 0.602], ["Sc", 0.0947, 0.8547, 0.72], ["Sc", 0.0568, 0.4619, 0.748], ["O", 0.2341, 0.0053, 0.9483], ["O", 0.2408, 0.5407, 0.958], ["O", 0.5248, 0.8271, 0.6368], ["O", 0.487, 0.0175, 0.5732], ["O", 0.5186, 0.2016, 0.8585], ["O", 0.6855, 0.5731, 0.6386], ["O", 0.0064, 0.7675, 0.6725], ["Sc", 0.2831, 0.288, 0.7107], ["O", 0.9531, 0.503, 0.6446], ["Sc", 0.8853, 0.893, 0.6459], ["O", 0.4632, 0.6219, 0.6778], ["O", 0.0844, 0.8857, 0.8687], ["O", 0.6304, 0.7948, 0.5464], ["Sc", 0.146, 0.2445, 0.5543], ["Sc", 0.9678, 0.4934, 0.5614], ["Sc", 0.1083, 0.2306, 0.8223], ["Sc", 0.5727, 0.2644, 0.7446], ["O", 0.6936, 0.3551, 0.6958], ["O", 0.7087, 0.2465, 0.7892], ["Sc", 0.6505, 0.3194, 0.8438], ["O", 0.1864, 0.8959, 0.7765], ["O", 0.0418, 0.9964, 0.6832], ["Sc", 0.8423, 0.7272, 0.7429], ["O", 0.6387, 0.9526, 0.873], ["Sc", 0.3013, 0.0405, 0.77], ["O", 0.9355, 0.5782, 0.7336], ["Sc", 0.7296, 0.1971, 0.663], ["O", 0.8869, 0.3688, 0.4659], ["O", 0.4332, 0.0057, 0.8876], ["O", 0.7021, 0.2405, 0.6003], ["O", 0.7031, 0.6046, 0.7184], ["O", 0.4202, 0.8982, 0.8002], ["O", 0.9672, 0.8479, 0.7648], ["Sc", 0.3984, 0.5845, 0.6066], ["O", 0.7244, 0.2263, 0.5041], ["O", 0.2764, 0.8966, 0.6326], ["O", 0.5413, 0.8491, 0.7188], ["O", 0.0945, 0.1568, 0.9858], ["O", 0.5449, 0.198, 0.9594], ["Sc", 0.3805, 0.2661, 0.8206], ["O", 0.8681, 0.9878, 0.8376], ["O", 0.4564, 0.1407, 0.7791], ["O", 0.9577, 0.9502, 0.4972], ["O", 0.1561, 0.2127, 0.6728], ["Sc", 0.8748, 0.0954, 0.8915], ["O", 0.5125, 0.3046, 0.5424], ["O", 0.5879, 0.1376, 0.7004], ["Sc", 0.3059, 0.5814, 0.7063], ["O", 0.8155, 0.0994, 0.722], ["Sc", 0.5968, 0.1111, 0.9105], ["O", 0.3008, 0.0155, 0.7043], ["Sc", 0.4949, 0.5565, 0.8294], ["O", 0.2142, 0.6747, 0.4789], ["Sc", 0.6225, 0.9247, 0.5973], ["Sc", 0.7522, 0.8479, 0.8412], ["Sc", 0.6252, 0.3945, 0.5796], ["Sc", 0.0011, 0.7463, 0.8931], ["O", 0.8873, 0.8787, 0.9823], ["Sc", 0.0742, 0.9976, 0.5455], ["Sc", 0.1796, 0.4969, 0.8328], ["O", 0.2436, 0.2292, 0.7671], ["O", 0.1892, 0.4372, 0.7029], ["Sc", 0.5598, 0.7902, 0.7783], ["O", 0.2476, 0.6093, 0.6459], ["O", 0.2029, 0.091, 0.5834], ["O", 0.0004, 0.1198, 0.777], ["O", 0.2579, 0.2867, 0.5016], ["O", 0.748, 0.5246, 0.951], ["O", 0.2917, 0.5157, 0.5614], ["O", 0.4418, 0.3717, 0.7147], ["Sc", 0.073, 0.6363, 0.6388], ["O", 0.0797, 0.3704, 0.5893], ["O", 0.7726, 0.832, 0.6953], ["Sc", 0.8238, 0.8751, 0.5394], ["O", 0.3825, 0.3735, 0.987], ["O", 0.7317, 0.7482, 0.7903], ["O", 0.4379, 0.524, 0.4836], ["O", 0.4887, 0.426, 0.6224], ["O", 0.0433, 0.5088, 0.5042], ["O", 0.0483, 0.3975, 0.8056], ["O", 0.7906, 0.492, 0.5627], ["Sc", 0.2879, 0.7442, 0.7845], ["Sc", 0.8105, 0.1015, 0.7866], ["O", 0.5512, 0.5698, 0.561], ["O", 0.0638, 0.7333, 0.9511], ["Sc", 0.0465, 0.9624, 0.8126], ["O", 0.7323, 0.0226, 0.5534], ["O", 0.666, 0.9803, 0.7834], ["O", 0.7361, 0.015, 0.6437], ["O", 0.5746, 0.7228, 0.8525], ["O", 0.5651, 0.7259, 0.9409], ["O", 0.1299, 0.1038, 0.473], ["O", 0.8239, 0.731, 0.8835], ["Sc", 0.7123, 0.6432, 0.5802], ["Sc", 0.5581, 0.4681, 0.6771], ["Sc", 0.5043, 0.6981, 0.5195], ["O", 0.8964, 0.359, 0.9847], ["Sc", 0.5896, 0.1376, 0.535], ["O", 0.0129, 0.167, 0.8696], ["O", 0.913, 0.2054, 0.6442], ["O", 0.2416, 0.335, 0.8483], ["Sc", 0.1911, 0.0466, 0.6506], ["O", 0.2693, 0.757, 0.7185], ["O", 0.5347, 0.0582, 0.4841], ["O", 0.3399, 0.5699, 0.8586]]}, "structure_after_r2scan": {"lattice_angstrom": [[11.229, 0.0, 0.0], [0.0, 11.229, 0.0], [0.0, 0.0, 31.459]], "sites_fractional": [["Ge", 0.0049, 0.0039, 0.4466], ["Ge", 0.2169, 0.2152, 0.4513], ["Ge", 0.9902, 0.4797, 0.4506], ["Ge", 0.2758, 0.7649, 0.4383], ["Ge", 0.4828, 0.9713, 0.4423], ["Ge", 0.7725, 0.2689, 0.4595], ["Ge", 0.5129, 0.5252, 0.4336], ["Ge", 0.7328, 0.7207, 0.4498], ["Ge", 0.3638, 0.114, 0.4029], ["Ge", 0.3759, 0.6309, 0.3897], ["Ge", 0.8677, 0.129, 0.4063], ["Ge", 0.8727, 0.6126, 0.404], ["Si", 0.1267, 0.37, 0.4052], ["Si", 0.1244, 0.8767, 0.4015], ["Si", 0.6356, 0.3693, 0.4064], ["Si", 0.6369, 0.8731, 0.4034], ["Si", 0.2429, 0.9976, 0.3562], ["Si", 0.2448, 0.4936, 0.3568], ["Si", 0.7511, 0.0015, 0.359], ["Si", 0.748, 0.4933, 0.3581], ["Ge", 0.9993, 0.2508, 0.3592], ["Ge", 0.9983, 0.7467, 0.3591], ["Ge", 0.5001, 0.2486, 0.3609], ["Ge", 0.5121, 0.7603, 0.3542], ["Ge", 0.1264, 0.1236, 0.3123], ["Ge", 0.3736, 0.3764, 0.3123], ["Ge", 0.1264, 0.6236, 0.3123], ["Ge", 0.3736, 0.8764, 0.3123], ["Ge", 0.6264, 0.1236, 0.3123], ["Ge", 0.8736, 0.3764, 0.3123], ["Ge", 0.6264, 0.6236, 0.3123], ["Ge", 0.8736, 0.8764, 0.3123], ["Ge", 0.0014, 0.9986, 0.2667], ["Ge", 0.2486, 0.2514, 0.2667], ["Ge", 0.0014, 0.4986, 0.2667], ["Ge", 0.2486, 0.7514, 0.2667], ["Ge", 0.5014, 0.9986, 0.2667], ["Ge", 0.7486, 0.2514, 0.2667], ["Ge", 0.5014, 0.4986, 0.2667], ["Ge", 0.7486, 0.7514, 0.2667], ["Ge", 0.3736, 0.1236, 0.2221], ["Ge", 0.3736, 0.6236, 0.2221], ["Ge", 0.8736, 0.1236, 0.2221], ["Ge", 0.8736, 0.6236, 0.2221], ["Si", 0.1264, 0.3764, 0.2221], ["Si", 0.1264, 0.8764, 0.2221], ["Si", 0.6264, 0.3764, 0.2221], ["Si", 0.6264, 0.8764, 0.2221], ["Si", 0.2486, 0.9986, 0.1785], ["Si", 0.2486, 0.4986, 0.1785], ["Si", 0.7486, 0.9986, 0.1785], ["Si", 0.7486, 0.4986, 0.1785], ["Ge", 0.0014, 0.2514, 0.1785], ["Ge", 0.0014, 0.7514, 0.1785], ["Ge", 0.5014, 0.2514, 0.1785], ["Ge", 0.5014, 0.7514, 0.1785], ["Ge", 0.1264, 0.1236, 0.1339], ["Ge", 0.3736, 0.3764, 0.1339], ["Ge", 0.1264, 0.6236, 0.1339], ["Ge", 0.3736, 0.8764, 0.1339], ["Ge", 0.6264, 0.1236, 0.1339], ["Ge", 0.8736, 0.3764, 0.1339], ["Ge", 0.6264, 0.6236, 0.1339], ["Ge", 0.8736, 0.8764, 0.1339], ["Ge", 0.9975, 1.0, 0.0888], ["Ge", 0.2496, 0.2499, 0.0891], ["Ge", 0.0016, 0.5048, 0.0883], ["Ge", 0.2485, 0.7578, 0.0857], ["Ge", 0.496, 0.9998, 0.0846], ["Ge", 0.745, 0.2493, 0.0881], ["Ge", 0.5084, 0.4984, 0.0869], ["Ge", 0.7513, 0.7468, 0.0853], ["Ge", 0.3568, 0.1207, 0.0396], ["Ge", 0.3733, 0.62, 0.0415], ["Ge", 0.8621, 0.1152, 0.0436], ["Ge", 0.8763, 0.6169, 0.0386], ["Si", 0.1348, 0.3859, 0.0469], ["Si", 0.1247, 0.8919, 0.0414], ["Si", 0.6353, 0.3759, 0.0407], ["Si", 0.636, 0.8835, 0.0384], ["Si", 0.189, 0.0493, 0.9935], ["Si", 0.2779, 0.4711, 0.9986], ["Si", 0.7801, 0.9757, 0.9906], ["Si", 0.7866, 0.4618, 0.994], ["Ge", 0.9932, 0.2613, 0.0133], ["Ge", 0.9938, 0.7697, 0.9997], ["Ge", 0.4838, 0.2624, 0.0036], ["Ge", 0.5181, 0.7391, 0.0006], ["O", 0.0659, 0.6057, 0.8741], ["Sc", 0.3667, 0.4089, 0.523], ["O", 0.6034, 0.4787, 0.8664], ["O", 0.0134, 0.6364, 0.576], ["Sc", 0.9465, 0.1411, 0.7108], ["O", 0.1594, 0.856, 0.5411], ["Sc", 0.6557, 0.611, 0.9032], ["Sc", 0.6018, 0.7112, 0.6684], ["Sc", 0.0009, 0.3306, 0.6491], ["O", 0.9798, 0.1683, 0.5416], ["O", 0.3394, 0.7266, 0.5618], ["O", 0.9258, 0.3253, 0.7128], ["O", 0.793, 0.7305, 0.5011], ["O", 0.5952, 0.6416, 0.4618], ["Sc", 0.4626, 0.8302, 0.8928], ["Sc", 0.3494, 0.8285, 0.6778], ["Sc", 0.6334, 0.9721, 0.7072], ["O", 0.2887, 0.7951, 0.8946], ["O", 0.7405, 0.0325, 0.9458], ["Sc", 0.8264, 0.1437, 0.5735], ["O", 0.469, 0.3805, 0.8032], ["O", 0.3965, 0.8472, 0.4661], ["O", 0.1847, 0.0558, 0.8284], ["O", 0.9202, 0.9634, 0.5843], ["Sc", 0.3086, 0.9056, 0.5736], ["O", 0.7069, 0.1874, 0.8763], ["Sc", 0.2183, 0.9618, 0.8862], ["Sc", 0.4939, 0.0249, 0.8213], ["Sc", 0.1659, 0.6673, 0.5373], ["O", 0.162, 0.5641, 0.7772], ["O", 0.4122, 0.6452, 0.7777], ["Sc", 0.2117, 0.6422, 0.9091], ["Sc", 0.7976, 0.4655, 0.6967], ["O", 0.7584, 0.7924, 0.5977], ["Sc", 0.0675, 0.8473, 0.7178], ["Sc", 0.0242, 0.4495, 0.7499], ["O", 0.2196, 0.9948, 0.9485], ["O", 0.2285, 0.5337, 0.9573], ["O", 0.4877, 0.8201, 0.6321], ["O", 0.459, 0.0137, 0.569], ["O", 0.4849, 0.1929, 0.8554], ["O", 0.6348, 0.5723, 0.6275], ["O", 0.9727, 0.7563, 0.6717], ["Sc", 0.2456, 0.2797, 0.71], ["O", 0.9175, 0.4914, 0.649], ["Sc", 0.8533, 0.8868, 0.6436], ["O", 0.4272, 0.6204, 0.6752], ["O", 0.0473, 0.8746, 0.8695], ["O", 0.5858, 0.787, 0.5422], ["Sc", 0.1282, 0.2434, 0.5552], ["Sc", 0.9381, 0.4874, 0.553], ["Sc", 0.0745, 0.2151, 0.8211], ["Sc", 0.5373, 0.2541, 0.7401], ["O", 0.6564, 0.342, 0.6922], ["O", 0.6696, 0.2328, 0.7857], ["Sc", 0.6162, 0.3106, 0.8408], ["O", 0.1507, 0.8731, 0.778], ["O", 0.0007, 0.9858, 0.6792], ["Sc", 0.8105, 0.7184, 0.7395], ["O", 0.6061, 0.9442, 0.871], ["Sc", 0.2651, 0.0208, 0.7697], ["O", 0.8947, 0.5611, 0.7386], ["Sc", 0.6949, 0.1841, 0.6577], ["O", 0.888, 0.3732, 0.4733], ["O", 0.3992, 0.9984, 0.8843], ["O", 0.67, 0.2322, 0.596], ["O", 0.6668, 0.5877, 0.7097], ["O", 0.3881, 0.8901, 0.7983], ["O", 0.9326, 0.8388, 0.7609], ["Sc", 0.3666, 0.5777, 0.6037], ["O", 0.7313, 0.2199, 0.5098], ["O", 0.2431, 0.8852, 0.6311], ["O", 0.5045, 0.8391, 0.7144], ["O", 0.0933, 0.1573, 0.9859], ["O", 0.5267, 0.1948, 0.9565], ["Sc", 0.3472, 0.2586, 0.8178], ["O", 0.8308, 0.9697, 0.8344], ["O", 0.4186, 0.1315, 0.7759], ["O", 0.9394, 0.9446, 0.4937], ["O", 0.1237, 0.2013, 0.6709], ["Sc", 0.8381, 0.0776, 0.8882], ["O", 0.4977, 0.3026, 0.5388], ["O", 0.5503, 0.1276, 0.6967], ["Sc", 0.273, 0.5631, 0.7028], ["O", 0.7795, 0.0872, 0.7195], ["Sc", 0.5625, 0.1046, 0.9066], ["O", 0.2431, 0.9821, 0.7059], ["Sc", 0.46, 0.5492, 0.8307], ["O", 0.2313, 0.6755, 0.4797], ["Sc", 0.5906, 0.9146, 0.5927], ["Sc", 0.7136, 0.8303, 0.8394], ["Sc", 0.5992, 0.3969, 0.5791], ["Sc", 0.965, 0.737, 0.8947], ["O", 0.8795, 0.8736, 0.9801], ["Sc", 0.0533, 0.9946, 0.5436], ["Sc", 0.1417, 0.482, 0.8355], ["O", 0.2061, 0.2178, 0.7659], ["O", 0.1505, 0.426, 0.702], ["Sc", 0.5228, 0.7834, 0.7733], ["O", 0.2135, 0.5967, 0.6434], ["O", 0.1774, 0.0847, 0.5831], ["O", 0.9643, 0.1048, 0.7754], ["O", 0.2418, 0.28, 0.5029], ["O", 0.7298, 0.5263, 0.9533], ["O", 0.2599, 0.5069, 0.5584], ["O", 0.4038, 0.37, 0.712], ["Sc", 0.0364, 0.6222, 0.6376], ["O", 0.04, 0.3669, 0.5871], ["O", 0.7383, 0.8206, 0.6915], ["Sc", 0.8079, 0.8748, 0.5388], ["O", 0.3791, 0.3754, 0.9869], ["O", 0.6932, 0.7365, 0.786], ["O", 0.4123, 0.5053, 0.4753], ["O", 0.4552, 0.4199, 0.6201], ["O", 0.0358, 0.5343, 0.5005], ["O", 0.0128, 0.3818, 0.8068], ["O", 0.7617, 0.4874, 0.5583], ["Sc", 0.2496, 0.7215, 0.7845], ["Sc", 0.7729, 0.0867, 0.784], ["O", 0.5126, 0.5555, 0.5526], ["O", 0.0528, 0.7261, 0.9498], ["Sc", 0.0101, 0.9474, 0.8118], ["O", 0.707, 0.0153, 0.5515], ["O", 0.6284, 0.9677, 0.7802], ["O", 0.6971, 0.0022, 0.6424], ["O", 0.5454, 0.7107, 0.8556], ["O", 0.5354, 0.7289, 0.9448], ["O", 0.1206, 0.0966, 0.471], ["O", 0.7889, 0.7202, 0.883], ["Sc", 0.6778, 0.6424, 0.5702], ["Sc", 0.5278, 0.4658, 0.6748], ["Sc", 0.46, 0.6927, 0.5147], ["O", 0.8895, 0.3612, 0.9838], ["Sc", 0.5676, 0.1369, 0.5354], ["O", 0.9799, 0.1445, 0.8677], ["O", 0.877, 0.1984, 0.6399], ["O", 0.2084, 0.3195, 0.8478], ["Sc", 0.1544, 0.0337, 0.6491], ["O", 0.2307, 0.7336, 0.7183], ["O", 0.5296, 0.0701, 0.4803], ["O", 0.3004, 0.5665, 0.8574]]}, "definitions": "The barrier for holes is the channel's valence edge less the insulator's, and that for electrons is the insulator's conduction edge less the channel's. By our own rule, the glass's valence edge passes over one filled level for every 20 anions, which in oxides usually puts it 0.2 to 0.7 eV under the highest, and with nitrogen can put it further. Its conduction edge passes over up to as many empty levels that are spread over fewer than ten atoms.", "run_times": ["r²SCAN and HSE06 on the channel's crystal in our DFT code (8 atoms): 227 s on 16 vCPUs (AMD EPYC).", "melt, quench and vibrations of the glass with PET-MAD, 6 runs (105 atoms): 959 to 2,937 s each on 4 vCPUs (AMD EPYC, Intel Xeon).", "r²SCAN relaxation of the glass in our DFT code, 6 runs (105 atoms): 75 to 466 s each on 16 vCPUs (AMD EPYC, Intel Xeon).", "levels of the glass in our DFT code, once with HSE06 and twice with dielectric-dependent PBE0, 6 runs (105 atoms): 253 to 497 s each on 16 vCPUs (AMD EPYC).", "melt and quench of the insulator on the channel with PET-MAD, 10 runs (229 atoms): 1,100 to 5,242 s each on 16 vCPUs (AMD EPYC).", "r²SCAN relaxation of the stack in our DFT code, 10 runs (229 atoms): 213 to 710 s each on 16 vCPUs (AMD EPYC, Intel Xeon)."]}